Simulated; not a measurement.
{"material": "amorphous Ge₂₂Se₄₀Te₃₈", "family": "selector and phase-change alloys", "design": {"base": "Ge", "second": "Te", "second_percent": 38, "third": "Se", "third_percent": 40, "fourth": null, "fourth_percent": 0}, "nominal_atomic_percent": {"Ge": 22.0, "Se": 40.0, "Te": 38.0}, "method": "One cell of this glass, which learned potentials quenched from the melt and DFT then relaxed. One cell's values scatter about the glass's. The melts were cooled under a load, which was chosen to bring six trial glasses near their measured densities. So fast a quench leaves more disorder than a real glass has, and the composition may really crystallise or unmix. VASP then calculated the cells in r²SCAN+rVV10 at one k-point, without spin. A cell counts as relaxed if no force is over 0.15 eV/Å. A learned potential proposes how the ions follow a strain or a field, and directions in which it slides are pinned. That can leave one cell's modulus a fifth too high. The moduli are Voigt's averages, an upper bound. Neighbours are counted within 0.4 Å of the sum of their covalent radii but not across four-membered rings, and their means are over the atoms. The mean bond length averages each kind of bond's median. The formation energy is from the elements' crystals and molecules, whose runs had their own cutoff and k-meshes, with no correction. The electrons' responses are plain r²SCAN's. The spectrum is of independent electrons on a finer mesh, with the empty bands raised by HSE06's shift. Tauc's line is fitted where α is 100,000 to 400,000 per cm. The index is at 1550 nm, from that spectrum alone. The index leaves out the defects' absorption, below the Tauc gap or under 0.25 eV in r²SCAN. A nearly gapless cell's index can be a fifth from the others'.", "check_against_measurements": {"summary": "Against measurements on chalcogenide films and glasses, this method's mean error, and its root-mean-square error in a change, were: density 3% low and 4% (32 cases, and 1 with no value); Young's modulus 14% low and 20% (32 cases); index 7% high and 11% (18 cases); dielectric constant κ 4% high and 24% (8 cases, and 2 with no value); Tauc gap 22% low and 29% (27 cases). Over amorphous materials of all sorts, they were 1% high and 2% for 50 bond lengths, and 1% high and 13% for 53 coordination numbers. Between like materials the Tauc gap did no better than predicting no change. There were too few cases to judge dielectric constant κ. No formation energy or thermal conductivity was compared.", "properties": {"density": {"bar": "met", "least_change_taken_as_resolved": "10%"}, "Young's modulus": {"bar": "missed, with an error in a change of 20%, against a bar of 13% and 44% for predicting no change", "least_change_taken_as_resolved": "22%"}, "refractive index": {"bar": "missed, with an error in a change of 11%, against a bar of 3.5% and 22% for predicting no change", "least_change_taken_as_resolved": "13%"}, "mean bond length": {"bar": "missed, with an error in a change of 2.7% among films, against a bar of 2% and 22% for predicting no change", "least_change_taken_as_resolved": "4%"}, "mean coordination number": {"bar": "missed, with an error in a change of 13% (15% among films), against a bar of 10% and 69% for predicting no change", "least_change_taken_as_resolved": "17%"}}, "failed": {"Tauc gap, between like materials": "an error in a change of 29%, against a bar of 9% and 24% for predicting no change"}}, "atoms_in_the_cell": {"Ge": 22, "Se": 40, "Te": 38}, "density_g_per_cm3": 4.896, "youngs_modulus_gpa": 18.149, "mean_coordination": 2.5, "mean_bond_length_angstrom": 2.537, "formation_energy_ev_per_atom": -0.069, "bulk_modulus_gpa": 13.653, "shear_modulus_gpa": 7.098, "failures": [], "structure_from_the_learned_potential": {"cubic_cell_side_angstrom": 14.847, "positions_angstrom": {"Ge": [[12.366, 6.038, 9.987], [5.159, 8.558, 8.842], [3.937, 10.291, 3.201], [6.398, 9.525, 5.659], [9.035, 0.052, 4.882], [8.238, 3.312, 7.096], [2.339, 0.828, 9.211], [13.572, 9.322, 9.233], [10.93, 8.608, 11.724], [0.383, 9.397, 3.038], [5.291, 1.502, 9.527], [14.502, 2.202, 4.784], [12.868, 11.995, 2.519], [2.706, 1.402, 2.844], [13.14, 4.83, 2.822], [9.97, 2.266, 3.677], [12.36, 14.062, 5.475], [0.08, 12.882, 9.514], [14.369, 0.909, 11.42], [13.284, 10.577, 5.857], [4.58, 14.143, 1.603], [5.721, 5.257, 9.085]], "Se": [[2.768, 0.519, 0.624], [13.794, 2.589, 2.551], [10.406, 7.378, 9.787], [12.704, 13.404, 9.088], [12.812, 1.405, 6.246], [4.549, 0.218, 3.769], [3.784, 0.558, 11.094], [9.175, 10.084, 12.365], [1.86, 13.675, 8.087], [9.974, 3.823, 5.61], [5.15, 8.095, 13.499], [3.355, 5.668, 8.965], [14.234, 7.06, 8.903], [6.358, 3.424, 10.517], [1.283, 0.534, 4.548], [6.448, 4.883, 6.86], [10.274, 13.509, 6.45], [2.534, 8.444, 2.64], [6.145, 9.389, 3.326], [14.644, 5.94, 1.342], [6.842, 7.193, 9.847], [3.766, 2.115, 7.804], [0.604, 13.662, 11.727], [14.223, 12.713, 6.061], [2.72, 3.741, 2.46], [12.356, 14.253, 3.101], [5.686, 10.839, 9.151], [6.982, 14.815, 8.785], [7.526, 13.336, 3.752], [0.255, 9.141, 5.414], [8.648, 9.429, 6.315], [4.84, 8.001, 6.549], [0.486, 4.148, 5.817], [11.898, 9.866, 7.634], [11.706, 10.621, 4.111], [3.171, 7.855, 9.946], [0.317, 2.052, 9.474], [0.72, 10.589, 9.062], [12.91, 9.902, 11.452], [0.387, 11.706, 2.423]], "Te": [[13.52, 8.232, 1.392], [10.779, 2.761, 12.548], [3.187, 10.895, 11.557], [11.969, 3.827, 8.731], [13.289, 5.689, 5.243], [1.681, 10.208, 13.739], [10.879, 1.801, 0.247], [9.142, 6.928, 5.811], [4.077, 4.508, 4.481], [7.359, 2.524, 2.975], [5.611, 11.925, 6.481], [0.116, 2.387, 13.432], [11.763, 0.494, 10.891], [13.115, 5.608, 12.507], [11.037, 6.993, 13.749], [5.547, 3.727, 14.45], [11.667, 11.11, 0.392], [7.229, 7.544, 14.812], [0.531, 7.89, 12.687], [7.117, 14.838, 0.824], [4.0, 11.677, 0.997], [2.323, 5.936, 13.605], [1.484, 4.201, 11.648], [11.544, 13.32, 13.006], [6.526, 1.427, 13.277], [3.137, 11.565, 5.35], [10.654, 5.121, 2.076], [7.933, 5.077, 13.794], [7.801, 12.272, 14.724], [9.473, 12.126, 10.756], [13.055, 0.095, 14.731], [7.129, 13.364, 11.529], [6.993, 1.093, 6.341], [5.841, 10.296, 12.193], [9.274, 3.476, 9.52], [10.873, 7.453, 3.64], [9.316, 11.955, 2.17], [6.469, 5.11, 3.284]]}}, "structure_relaxed_by_dft": {"cubic_cell_side_angstrom": 14.824, "positions_angstrom": {"Ge": [[12.524, 6.022, 9.916], [5.298, 8.546, 8.665], [3.876, 10.221, 3.243], [6.513, 9.595, 5.55], [9.083, 14.681, 4.708], [8.393, 3.284, 7.14], [2.443, 0.841, 9.144], [13.704, 9.299, 9.194], [11.021, 8.609, 11.665], [0.347, 9.361, 2.856], [5.414, 1.564, 9.531], [14.313, 2.24, 4.958], [12.781, 11.915, 2.479], [2.646, 1.464, 3.119], [13.097, 4.804, 2.815], [9.837, 2.675, 3.602], [12.297, 13.931, 5.422], [0.198, 12.833, 9.459], [14.414, 0.892, 11.334], [13.385, 10.546, 5.804], [4.597, 14.184, 1.873], [5.854, 5.226, 9.086]], "Se": [[2.755, 0.565, 0.887], [13.669, 2.513, 2.681], [10.588, 7.386, 9.689], [12.821, 13.383, 9.008], [12.509, 1.335, 6.221], [4.485, 0.265, 4.06], [3.846, 0.632, 11.073], [9.152, 9.917, 12.294], [2.023, 13.609, 8.078], [10.024, 4.104, 5.639], [4.755, 7.912, 12.674], [3.488, 5.645, 8.795], [14.421, 7.049, 8.878], [6.449, 3.466, 10.608], [1.224, 0.654, 4.854], [6.44, 4.638, 6.88], [10.234, 13.226, 6.339], [2.506, 8.432, 2.431], [6.109, 9.362, 3.234], [14.527, 5.888, 1.253], [7.003, 7.2, 9.688], [3.905, 2.162, 7.772], [0.668, 13.605, 11.687], [14.28, 12.704, 5.91], [2.522, 3.785, 2.607], [12.257, 14.173, 3.049], [5.693, 10.845, 9.028], [7.12, 0.025, 8.821], [7.325, 13.158, 3.798], [0.427, 9.16, 5.271], [8.754, 9.543, 6.182], [5.104, 7.906, 6.394], [0.268, 4.222, 5.952], [12.027, 9.777, 7.579], [11.768, 10.439, 4.086], [3.265, 7.822, 9.682], [0.367, 1.999, 9.339], [0.879, 10.553, 9.058], [12.972, 9.929, 11.377], [0.313, 11.676, 2.255]], "Te": [[13.361, 8.175, 1.309], [10.41, 2.376, 12.61], [3.476, 11.753, 12.063], [12.131, 3.796, 8.656], [13.13, 5.853, 5.186], [1.895, 10.278, 13.772], [11.232, 1.848, 0.355], [9.03, 6.952, 5.883], [3.765, 4.899, 4.498], [7.157, 2.765, 3.217], [5.581, 11.919, 6.403], [0.242, 2.391, 13.318], [11.782, 0.385, 10.922], [13.189, 5.6, 12.441], [11.05, 6.934, 13.638], [5.131, 3.463, 14.561], [11.461, 11.004, 0.439], [6.139, 7.439, 14.785], [0.672, 8.062, 12.699], [7.152, 0.042, 1.048], [3.932, 11.762, 1.143], [2.389, 5.945, 13.477], [1.495, 4.227, 11.486], [11.579, 13.228, 13.087], [6.391, 1.291, 13.425], [3.022, 11.112, 5.563], [10.574, 4.988, 2.023], [7.36, 5.111, 14.076], [7.809, 12.389, 14.71], [9.495, 12.097, 10.874], [13.296, 0.029, 14.665], [7.15, 13.36, 11.62], [7.198, 1.058, 6.353], [5.802, 10.213, 11.956], [9.491, 3.533, 9.521], [10.727, 7.36, 3.678], [9.113, 11.705, 2.275], [6.153, 5.361, 3.246]]}}, "run_times": ["melt and quench on a learned NEP in LAMMPS, and an anneal on PET-MAD-S 1.6, 6 runs (100 atoms): 966 to 1,017 s each on 4 vCPUs (AMD EPYC).", "r²SCAN+rVV10 relaxation in VASP, 6 runs (100 atoms): 871 to 1,940 s each on 16 vCPUs (AMD EPYC, Intel Xeon).", "r²SCAN response to a field in VASP, 3 runs (100 atoms): 2,107 to 3,896 s each on 16 vCPUs (AMD EPYC).", "r²SCAN+rVV10 force constants in VASP, 3 runs (100 atoms): 523 to 1,070 s each on 16 vCPUs (AMD EPYC).", "r²SCAN+rVV10 elastic constants in VASP, 6 runs (100 atoms): 770 to 1,974 s each on 16 vCPUs (AMD EPYC, Intel Xeon).", "HSE06 levels in VASP, 4 runs (100 atoms): 160 to 457 s each on 16 vCPUs (AMD EPYC, Intel Xeon).", "r²SCAN optical spectrum in VASP, 4 runs (100 atoms): 607 to 974 s each on 16 vCPUs (AMD EPYC, Intel Xeon).", "r²SCAN response to a field in VASP, with no result: 5,461 s on 16 vCPUs (AMD EPYC)."]}